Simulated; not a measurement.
{"formula": "CoCuP", "space_group": "P4/nmm", "property": "relaxed structure and formation energy", "method": {"name": "r²SCAN", "program": "dft", "known_error": "On magnetic metals in our tests, it missed measured formation enthalpies by 0.08 eV per atom and volumes by 2% on average. Its competing phases and elements may have used any of our builds. Put on one zero, their energies agreed within 0.13 meV per atom in nine of ten, but about one magnetic run in fifty ended in another state."}, "notes": ["The hull is built from a list of measured and predicted phases of these elements, in the same method. Most of those were relaxed by a learned potential and then loosely by DFT, which in a few left the potential's cell as it was.", "In our tests the cohesive energies of 22 transition metals missed by 0.4 eV per atom on average, and a compound carries its elements' errors in proportion.", "The states at the Fermi level are averaged over about 0.1 eV.", "Our list of phases has no other structure of this formula, so none was compared.", "r²SCAN puts the magnetic metals Cr, Fe and Co too low in energy beside many of their compounds, so one that has been made can seem unstable, most of all where that element is among its competing phases. In our tests, the formation energies of CoSb, Co₂P, Zr₂Co, HfCo₂, FeGe, FeSi and Cr₃Si lay about 0.1 to 0.2 eV per atom above measured ones, but those of Pt's alloys with Cr or Fe (CrPt₃, FePt, FePt₃ and Fe₃Pt) lay about as far below."], "caution": "Some of these results are doubtful; see the notes after them.", "values": {"formation_energy_eV_per_atom": -0.26, "energy_above_hull_meV_per_atom": 76, "cohesive_energy_eV_per_atom": 4.26, "band_gap_eV": 0.0, "states_at_fermi_level_per_eV_per_atom": 0.63, "unenhanced_sommerfeld_coefficient_mJ_per_K2_per_mol_of_atoms": 1.49, "density_g_per_cm3": 7.2, "volume_Å3_per_atom": 11.79, "magnetic_order": "ferromagnetic", "kind_of_order_is_decided_in_this_method": true, "net_moment_μB_per_formula_unit": 0.42, "dimensions_of_bonding": 3, "is_polar": false, "nearest_neighbours_Å": {"Co–P": 2.22, "Cu–P": 2.25}, "neighbours": {"Co": "4 P at 2.22 Å, 4 Co at 2.54 Å and 4 Cu at 2.62 Å [CoP₄ tetrahedron]", "Cu": "5 P (1 at 2.25 and 4 at 2.61 Å) and 4 Co at 2.62 Å [1 more P at 3.21 Å]", "P": "4 Co at 2.22 Å and 5 Cu (1 at 2.25 and 4 at 2.61 Å)"}, "shortest_distances_of_other_pairs_Å": {"Cu–Cu": 3.04}, "lowest_mixture_of_other_formulas": [{"formula": "CoP", "space_group": "Pnma", "share_of_atoms": 0.667, "formation_energy_eV_per_atom": -0.505, "structure_is_from": "the Materials Project"}, {"formula": "Cu", "share_of_atoms": 0.333}], "energy_above_that_mixture_meV_per_atom": 76}, "structure": {"origin_choice": 2, "cell": {"a": 3.599, "c": 5.463}, "sites": [["Co", "2a", 0.75, 0.25, 0], ["Cu", "2c", 0.25, 0.25, 0.3481], ["P", "2c", 0.25, 0.25, 0.7608]], "relaxed_in": "r²SCAN", "before_relaxation": {"source": "a guess, made by putting other elements into a known structure and scaling its cell", "space_group": "P4/nmm", "origin_choice": 2, "cell": {"a": 3.639, "c": 5.513}, "sites": [["Co", "2a", 0.75, 0.25, 0], ["Cu", "2c", 0.25, 0.25, 0.3213], ["P", "2c", 0.25, 0.25, 0.7452]]}}, "notes_on_the_results": {"notes": ["DFT reaches this structure both by itself and after a learned potential has taken the relaxation's first steps. No distortion of lower symmetry was looked for, except any that an order of spins or orbitals brings, so the crystal may be unstable against one.", "Through its 4 P, Co shares edges with 4 Co and 4 Cu, and corners with 4 Co (Co–P–Co 108°) and 12 Cu. Through its 5 P, Cu shares edges with 4 Co and 8 Cu, and corners with 12 Co and 4 Cu (Cu–P–Cu 154°).", "The formation energy is relative to ferromagnetic fcc Co (lower in r²SCAN than its usual form), fcc Cu and black P (measured enthalpies usually start from red P or else from white P, which lies higher).", "DFT often gives a metal weak moments that the real one lacks, so this one's may not be real."]}, "run_times": {"relaxation_and_ground_state": ["The learned potential PET-OMat, first guess at the structure, which DFT may not use (6 atoms): 9 s on 4 vCPUs (AMD EPYC).", "r²SCAN single point, 10 runs: from 7 s (6 atoms, 128 k-points, spin-polarised) to 27 s (6 atoms, 1,536 k-points, spin-polarised) on 4 vCPUs (AMD EPYC), summing to 2.6 min.", "r²SCAN single point, 4 runs (spin-polarised): from 12 s (12 atoms, 320 k-points, light settings) to 35 s (24 atoms, 160 k-points, light settings) on 16 vCPUs (AMD EPYC), summing to 79 s.", "r²SCAN relaxation, 2 runs (6 atoms, spin-polarised): 14 s (192 k-points, 5 steps) and 24 s (512 k-points, 6 steps) on 4 vCPUs (AMD EPYC).", "r²SCAN relaxation, 4 runs (spin-polarised): from 22 s (12 atoms, 768 k-points, 6 steps) to 2.1 min (24 atoms, 384 k-points, 4 steps) on 16 vCPUs (AMD EPYC), summing to 4.9 min.", "r²SCAN single point, 2 runs (spin-polarised, light settings): 1.9 min (6 atoms, 640 k-points) and 2.6 min (12 atoms, 324 k-points) on 4 vCPUs (AMD EPYC).", "r²SCAN single point, 3 runs (spin-polarised, light settings): from 20 s (12 atoms, 320 k-points) to 2.0 min (12 atoms, 384 k-points) on 16 vCPUs (AMD EPYC), summing to 3.0 min.", "r²SCAN single point with band energies (6 atoms, 1,536 k-points, bands at 270 k-points, spin-polarised): 9 s on 16 vCPUs (AMD EPYC).", "Together these used 3.0 vCPU-hours."]}}